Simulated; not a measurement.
{"formula": "IrIn", "space_group": "C2/m", "property": "orbital make-up of the electronic states", "method": {"name": "r²SCAN, with Löwdin's projections of the states", "program": "our DFT code", "known_error": "In our tests on 61 crystals, our DFT code and VASP agreed within 0.05 eV on a centre and 1 point on a share nine times in ten, but another choice of orbitals often changes a share by 10 to 60% of itself, and typically moves a centre by 0.1 eV, or by 0.3 for an early metal's d and 0.7 for a metal's p."}, "notes": ["Our DFT code projects the states on free atoms' orbitals, made orthogonal by Löwdin's method, and our own script averages over energy, so counts and shares are approximate.", "A shell's centre is the mean energy of the middle 80% of its filled states, over all its element's atoms, and its marks are the means around their 10% and 90% points. Its count includes its share of the bonds, so a formally empty shell has one too.", "Energies are from the Fermi level, and states are counted down to −12 eV, or −17 for In 5s and In 5p. A shell may have gaps between its marks, so its centre is a mean and needn't be a level. Weight in a distant band can pull a mark far out, and the centre too.", "Densities of states are of both spins, and are converged to about 5%, except beside narrow peaks and in dips. Those at the Fermi level are averaged over about 0.1 eV, so beside a steep edge they take in its tail.", "The rest of the states lies in shells that aren't named, such as most elements' outer s, or in no orbital, as between the atoms. Most metals' empty p shells aren't projected on, so their neighbours' counts and shares take in part of that weight.", "These states are calculated without spin–orbit coupling, which would split In 5p and Ir 5d."], "values": {"filled_shells": {"Ir 5d": {"electrons_per_atom": 8.1, "centre_eV": -2.52, "lower_mark_eV": -4.8, "upper_mark_eV": -0.6}, "In 5s": {"electrons_per_atom": 1.1, "centre_eV": -6.41, "lower_mark_eV": -9.1, "upper_mark_eV": -2.7}, "In 5p": {"electrons_per_atom": 2.0, "centre_eV": -3.96, "lower_mark_eV": -7.8, "upper_mark_eV": -1.1}}, "states_at_the_fermi_level_per_eV_per_atom": 0.49, "mean_states_per_eV_per_atom_in_ranges_from_the_fermi_level": {"−1.5 to 0 eV": 0.94, "−0.3 to 0 eV": 0.71, "0 to 0.3 eV": 0.51, "0 to 1.5 eV": 0.39}, "shares_at_the_fermi_level_percent": {"Ir 5d": 74, "In 5p": 16, "In 5s": 4, "the rest": 6}, "states_at_the_fermi_level_per_eV_per_atom_of_its_element": {"Ir 5d": 0.72, "In 5s": 0.039, "In 5p": 0.16}}, "structure": {"cell": {"a": 13.124, "b": 4.451, "c": 7.461, "beta": 123.32}, "sites": [["Ir", "2a", 0, 0, 0], ["Ir", "4i", 0.1006, 0, 0.4381], ["Ir", "4i", 0.2555, 0, 0.277], ["In", "2d", 0, 0.5, 0.5], ["In", "4i", 0.1545, 0, 0.853], ["In", "4i", 0.3693, 0, 0.749]], "relaxed_in": "r²SCAN", "starting_structure": "a calculated one from the Alexandria database"}, "ground_state": {"method": "r²SCAN", "program": "our DFT code", "energy_above_hull_meV_per_atom": 81, "magnetic_order": "none"}, "notes_on_the_results": {"notes": ["Within 1.5 eV of the Fermi level the density of states, per eV and atom and averaged over about 0.1 eV, is highest (1.18) at −0.60 eV. Within 1.5 eV of the Fermi level it is lowest (0.25) at +1.35 eV."]}, "run_times": {"this_property": ["Our DFT code, r²SCAN single point with density of states (10 atoms, 9×9×9 k-mesh, 17×17×17 k-mesh for the density of states): 96 s on 16 vCPUs (AMD EPYC)."]}}